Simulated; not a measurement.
{"film": "amorphous Ga–Zn oxide (Ga:Zn = 1:5)", "defect": "one added H", "method": "Plane-wave PAW DFT in VASP 6.6.1, with the potentials In_d, Ga_d_GW, Zn, O and H, at 450 eV, in a periodic amorphous cell of about 72 metal atoms, made self-consistent at the one k-point (¼, ¼, ¼). Each run begins with a rough one in PBEsol, which in a charged cell gives a BRMIX warning, as it starts from neutral atoms. Every run is a single point at a structure that r²SCAN relaxed in our DFT code, in a cell that a learned potential had quenched. A defect's structure is a minimum from a search about one site. It needn't be the lowest there, nor its charge the stable one. The cell has one defect for about 100 O, and a uniform background cancels any charge. Its O are matched to the perfect film's by the least movement, which also names any vacant site, and a distance from the defect is from the nearest of that site and its H. The O K edge is the absorption of X-rays by one O's 1s electron, in the dipole approximation, as the mean of three polarisations. The cell is made self-consistent, without spin, with a whole 1s electron or half of one taken from that O and from the cell, in the meta-GGA r²SCAN or LAK. With that density held, the empty levels are found at four special k-points. A line's energy is its level, plus the cost in total energy of the whole hole in the same functional, plus one constant for each method, which puts crystalline ZnO's highest peak at 537.6 eV, the median of seven published spectra, which span 1.1 eV. Lines are Gaussians, 1 eV wide at half height, and there are no vibrations or excitations of a second electron. Everything is for 528 to 548 eV. The edge is where the cross-section first reaches 0.25 Mb, the mean energy is weighted by it, and a peak is a maximum that stands out by 3% of the highest. An initial-state shift is the depth of r²SCAN's 1s level with no hole, less the mean in the perfect cell. For that, the levels of the half of the atoms that lie furthest from the defect are aligned with the perfect cell's. The O is the hydroxyl's, or at a vacancy the one within 4 Å whose level the vacancy changes most, up or down. It's compared with the O at the same site of the perfect film. A film's spectrum would be the mean over all its O. The initial-state shifts aren't corrected for the charged defect's periodic images or background. In, Ga and Zn count as bonded to O within 2.65, 2.35 and 2.5 Å, and to H within 2.45, 2.2 and 2.25, and H to O within 1.3.", "film's_making": "The film is modelled by 7 cubic, periodic and stoichiometric cells of 150 atoms, with no surface and no hydrogen of their own. A learned potential cooled each from a melt, at 30 K/ps from 1,900 to 700 K, at no pressure. Most compositions were cooled more slowly, but those like this one then tend to crystallise. 1 more of this film's cells was dropped for beginning to crystallise. r²SCAN relaxed the cells to zero pressure, though a cube keeps a shear stress of about 1 GPa, and aged them: it put a vacancy (neutral, and +2) or a proton at each O, or a hydride beside each metal atom, relaxed, undid that and relaxed again, and kept any form that was over 0.04 eV lower with no O–O or metal–metal bond. A wider search can still find lower ones. A sputtered or ALD film isn't made so, and its structure may differ.", "known_errors": "At three sites in r²SCAN with a whole hole, a 3×3×3 mesh in place of the four k-points changed the cross-section by 1% on average, and moved the edge and peaks by at most 0.1 eV, though a faint peak can come or go. No larger cell was tried, and no second code has repeated a spectrum.", "lab_check": "Six measured peaks of crystalline β-Ga₂O₃, In₂O₃ and Mg(OH)₂ were compared with our nearest ones. On the scale that we had fixed beforehand, from the highest peaks of ZnO and MgO, r²SCAN's with a whole hole were 1.0 eV off on average, or 30% of the peaks' spacing, which misses our bar of 15%. That matched different peaks of MgO, so after seeing the spectra we set the scale here on ZnO alone. On it the miss is 0.5 eV (15%) with a whole hole in either functional, which is no fresh test. Half a hole does as well on the oxides, but gives no separate first peak in the hydroxide. The heights weren't checked, and we found no measured spectrum of a film like these or of a defect.", "series": "O K edges: added H atoms in amorphous Ga–Zn oxide (Ga:Zn = 1:5)", "cell": {"name": "cell 7, site 113", "atoms_with_no_defect": "Ga12 Zn60 O78", "side_Å": 12.29, "film's_density_g/cm³": 5.27}, "charge": "+1", "hydrogen_is": "a hydroxyl", "atoms_within_4_Å_of_the_defect_or_described_below,_by_their_numbers_in_this_cell,_xyz_in_Å": "H 150: 0.00 0.00 0.00; O 114: -0.20 -0.95 0.14; O 138: 1.07 1.58 0.13; Zn 58: 0.60 -1.43 1.89; Zn 49: 1.51 0.85 -1.79; Zn 54: -2.13 -1.44 -0.41; Zn 47: 1.83 -2.01 -0.61; O 93: 1.45 -0.97 -2.20; Zn 43: 2.52 0.61 1.07; Zn 13: -0.22 2.54 1.31; O 113: -2.74 0.37 -1.16; O 127: 0.06 1.88 -2.58; O 110: 1.96 -0.29 2.72; Zn 24: -3.10 1.08 0.81; O 107: -3.02 -0.83 1.39; Zn 33: 0.47 3.19 -1.23; O 136: -0.46 1.68 3.00; Zn 70: -1.74 1.17 -2.83; O 120: -2.07 2.77 0.68; O 116: 3.45 -0.81 -0.07; O 145: 1.70 -2.93 1.12; O 78: -1.60 -3.12 0.86; O 88: -0.70 -1.59 3.27; Ga 5: -2.13 -2.13 2.36; Zn 46: 0.27 -1.80 -3.49", "about_this_form": ["The perfect film here is a lower form of the cell, to which the search for this defect led."], "O": "atom 114", "is": "a hydroxyl's O", "neighbours_(and_how_many_O_each_metal_has)": "Zn at 1.98 Å (4 O), Zn at 2.07 Å (5 O), Zn at 2.40 Å (5 O); H at 0.977 Å", "from_the_defect_Å": 0.98, "in_the_perfect_film": "Zn at 1.92 Å (4 O), Zn at 1.97 Å (4 O), Zn at 1.98 Å (5 O), Zn at 2.25 Å (5 O)", "moved_from_there_Å": 0.2, "initial-state_shift_in_r²SCAN_eV": 0.19, "of_which_the_change_from_the_perfect_film_eV": 0.79, "absorption_in_the_perfect_film": {"cross-section_in_Mb_at_every_0.5_eV_from_528_eV": {"r²SCAN, whole hole": "0.00 0.00 0.00 0.00 0.01 0.02 0.08 0.17 0.31 0.49 0.78 1.05 1.19 1.20 1.05 0.77 0.61 0.59 0.55 0.48 0.45 0.42 0.40 0.42 0.49 0.55 0.59 0.58 0.61 0.62 0.56 0.56 0.53 0.47 0.48 0.50 0.45 0.39 0.36 0.35 0.34", "r²SCAN, half a hole": "0.00 0.00 0.00 0.01 0.03 0.07 0.13 0.21 0.31 0.48 0.71 0.93 1.16 1.35 1.23 0.97 0.86 0.81 0.68 0.59 0.55 0.48 0.45 0.51 0.59 0.66 0.66 0.70 0.76 0.70 0.67 0.66 0.59 0.59 0.63 0.58 0.51 0.47 0.44 0.41 0.40", "LAK, whole hole": "0.00 0.00 0.00 0.00 0.01 0.03 0.09 0.19 0.33 0.54 0.85 1.07 1.18 1.16 0.96 0.69 0.56 0.55 0.53 0.46 0.42 0.40 0.39 0.41 0.48 0.54 0.57 0.56 0.58 0.59 0.54 0.54 0.51 0.46 0.47 0.48 0.44 0.39 0.35 0.33 0.33"}, "peaks_in_eV_(and_Mb)": {"r²SCAN, whole hole": "534.3 (1.21), 542.3 (0.63)", "r²SCAN, half a hole": "534.5 (1.35), 541.9 (0.76), 545.0 (0.63)", "LAK, whole hole": "534.2 (1.19), 542.2 (0.60)"}, "edge_eV": {"r²SCAN, whole hole": 531.8, "r²SCAN, half a hole": 531.73, "LAK, whole hole": 531.72}, "mean_energy_eV": {"r²SCAN, whole hole": 538.79, "r²SCAN, half a hole": 538.96, "LAK, whole hole": 538.71}}, "absorption_with_the_defect": {"cross-section_in_Mb_at_every_0.5_eV_from_528_eV": {"r²SCAN, whole hole": "0.00 0.00 0.00 0.00 0.00 0.00 0.00 0.01 0.03 0.08 0.17 0.29 0.47 0.74 0.99 1.20 1.26 1.08 0.97 0.99 0.94 0.85 0.83 0.75 0.61 0.56 0.57 0.51 0.47 0.54 0.57 0.53 0.47 0.41 0.41 0.45 0.47 0.49 0.48 0.43 0.40", "r²SCAN, half a hole": "0.00 0.00 0.00 0.00 0.00 0.00 0.01 0.02 0.05 0.11 0.17 0.25 0.39 0.58 0.74 0.91 1.02 0.96 0.95 1.03 1.03 0.92 0.90 0.88 0.79 0.83 0.85 0.73 0.73 0.77 0.77 0.70 0.58 0.53 0.54 0.53 0.55 0.59 0.55 0.50 0.48", "LAK, whole hole": "0.00 0.00 0.00 0.00 0.00 0.00 0.00 0.01 0.03 0.07 0.16 0.29 0.47 0.76 1.01 1.23 1.30 1.09 0.95 0.94 0.89 0.82 0.80 0.74 0.60 0.53 0.54 0.51 0.46 0.51 0.55 0.53 0.48 0.41 0.39 0.43 0.46 0.47 0.48 0.44 0.40"}, "peaks_in_eV_(and_Mb)": {"r²SCAN, whole hole": "535.8 (1.27), 542.9 (0.57), 546.7 (0.49)", "r²SCAN, half a hole": "536.0 (1.02), 537.7 (1.06), 540.8 (0.87), 542.7 (0.78), 546.5 (0.59)", "LAK, whole hole": "535.8 (1.31), 543.0 (0.55), 546.8 (0.48)"}, "edge_eV": {"r²SCAN, whole hole": 533.33, "r²SCAN, half a hole": 533.5, "LAK, whole hole": 533.36}, "mean_energy_eV": {"r²SCAN, whole hole": 539.5, "r²SCAN, half a hole": 540.11, "LAK, whole hole": 539.48}}, "change_from_the_perfect_film_eV": {"edge": {"r²SCAN, whole hole": 1.54, "r²SCAN, half a hole": 1.77, "LAK, whole hole": 1.64}, "mean energy": {"r²SCAN, whole hole": 0.72, "r²SCAN, half a hole": 1.15, "LAK, whole hole": 0.76}}, "run_times": ["r²SCAN ground state, with core levels and field gradients, in VASP, 2 runs (150 to 151 atoms): 443 to 504 s each on 16 vCPUs (AMD EPYC).", "r²SCAN single point with a core hole, and its absorption at that density, in VASP, 2 runs (150 to 151 atoms): 1,321 to 1,757 s each on 16 vCPUs (AMD EPYC, Intel Xeon).", "r²SCAN single point with half a core hole, and its absorption at that density, in VASP, 2 runs (150 to 151 atoms): 865 to 1,137 s each on 16 vCPUs (AMD EPYC).", "LAK single point with a core hole, and its absorption at that density, in VASP, 2 runs (150 to 151 atoms): 1,299 to 1,572 s each on 16 vCPUs (AMD EPYC, Intel Xeon).", "LAK ground state, with core levels and field gradients, in VASP, 2 runs (150 to 151 atoms): 293 to 476 s each on 16 vCPUs (Intel Xeon)."]}